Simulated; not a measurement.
{"title": "Co dissolved in NbSi₂", "series": ["Co in silicides, between the sites", "Co in silicides, on a metal's site", "Co in silicides, on a non-metal's site", "Guests in NbSi₂, between the sites", "Guests in NbSi₂, on the Nb site", "Guests in NbSi₂, on the Si site"], "method": "Plane-wave PAW DFT in our DFT code, in a neutral periodic cell of the ideal crystal, of fixed size, at 0 K, with no zero-point energy or spin–orbit coupling. The learned potentials PET-MAD-S 1.6 and PET-OMat-S 1.0 proposed starting structures, and give none of the values. r²SCAN relaxed them with quicker settings: a 2×2×2 k-mesh, a smearing of 0.2 eV, coarser grids, larger cores for a host's late metals, and plane waves that fade out around 390 eV. r²SCAN's energies are single points at those structures, on a 5×5×5 mesh (interpolated from a coarser one) with that cutoff at 510 eV and a search for lower electronic and magnetic states, and are extrapolated from a smearing of 0.1 eV to none. PBEsol, RPBE and optB86b-vdW gave single points on the coarse mesh, with spin only where r²SCAN has moments and with those structures stretched to each one's own lattice, and take r²SCAN's correction for the mesh.", "definitions": "A solution energy is that of putting one guest atom in the crystal, and is positive where that costs energy. The guest comes from hexagonal close-packed Co, whose atoms' moments, in μB, are 1.8 in r²SCAN, 1.6 in PBEsol, 1.6 in RPBE and 1.6 in optB86b-vdW. A removed host atom goes to a reservoir at either of two limits. Each is where the host meets that pure element (body-centred cubic Nb; diamond-cubic Si) or, if that comes first, where the other element's vacancies cost nothing. Each method has its own limits, which are named as in r²SCAN. These are outer bounds, which ignore antisites, the host's other compounds and any that the guest would form. A relaxation volume is by how much the defect would swell the crystal at a fixed shape (which the bulk modulus also assumes), from the cell's pressure. The strain energy is roughly what that swelling would take off the solution energy, and hasn't been taken off. A route's highest saddle includes the making of any vacancy, and so is its activation energy in equilibrium, along its easiest direction. Routes and sites that aren't listed aren't compared, and may be lower.", "known_errors": "These solution energies haven't been checked against measurements. Interstitials' barriers in compounds haven't been checked against measurements. In compounds, activation energies were on average 51% off the measured ones, and 9 of 10 were too high. That misses our mark for the values. In tests, a final mesh 1.6 times as dense moved 9 solution energies by 0.03 eV on average (0.9% of their size, and 0.06 eV at most). Cells of twice the size moved 15 solution energies by 0.05 eV on average (1.4% of their size, and 0.19 eV at most). VASP in our DFT code's place moved 9 solution energies by 0.01 eV on average (0.3% of their size, and 0.03 eV at most).", "doubts": ["Some of these results are doubtful; see the notes after them."], "host": {"name": "NbSi₂", "structure": "CrSi₂ type", "space_group": "P6_222 (180)", "r²SCAN lattice constants, Å": [4.795, 4.795, 6.582], "r²SCAN bulk modulus, GPa": 185, "supercell": "162 sites, at least 13.16 Å from their images", "formation energy, eV per atom": {"r²SCAN": -0.53, "PBEsol": -0.66, "RPBE": -0.53, "optB86b-vdW": -0.53}, "r²SCAN mean Bader charges, e": {"Nb": 0.9, "Si": -0.45}, "r²SCAN chemical potentials, in eV from the pure elements'": {"Nb-rich": {"Nb": 0.0, "Si": -0.8}, "Si-rich": {"Nb": -1.6, "Si": 0.0}}}, "sites": {"on the Nb site": {"solution energy, eV": {"against pure Nb": {"r²SCAN": 2.53, "PBEsol": 2.03, "RPBE": 2.03, "optB86b-vdW": 2.06}, "Nb-rich": {"r²SCAN": 2.53, "PBEsol": 2.03, "RPBE": 2.03, "optB86b-vdW": 2.06}, "Si-rich": {"r²SCAN": 0.92, "PBEsol": 0.05, "RPBE": 0.45, "optB86b-vdW": 0.46}}, "agreement": "r²SCAN, PBEsol, RPBE and optB86b-vdW put its value against pure Nb from 2.03 to 2.53 eV, a spread of 20% of r²SCAN's value.", "in r²SCAN": {"guest's nearest atoms' distances, Å": {"Si": [2.54, 2.54, 2.54, 2.54, 2.69, 2.69, 2.69, 2.69, 2.88, 2.88], "Nb": [3.25, 3.25, 3.26, 3.26]}, "guest's Bader charge, e": -0.01, "guest's Bader volume, Å³": 12.3, "guest's moment, μB": 1.02, "relaxation volume, Å³": -6.9, "guest's moment in the other methods, μB": {"PBEsol": 0.0, "RPBE": 0.0, "optB86b-vdW": 0.0}, "those distances in the perfect crystal, Å": {"Si": [2.61, 2.61, 2.61, 2.61, 2.74, 2.74, 2.74, 2.74, 2.84, 2.84], "Nb": [3.25, 3.25, 3.25, 3.25]}, "guest's distance from the site, Å": 0.0, "largest move of a host atom, Å": 0.1, "strain energy of the fixed cell, eV": 0.01, "atoms around the guest (x y z from it, Å)": "Si -1.17 0.64 -2.16; Si 1.17 -0.64 -2.16; Si -1.17 -0.64 2.17; Si 1.17 0.64 2.17; Si -2.35 1.31 0.02; Si 2.35 -1.31 0.02; Si -2.35 -1.31 -0.01; Si 2.35 1.31 -0.01; Si 0.00 -2.88 0.00; Si 0.00 2.88 0.00; Nb -1.20 -2.08 -2.20; Nb 1.20 2.08 -2.20; Nb -1.20 2.08 2.20; Nb 1.20 -2.08 2.20"}}, "on the Si site": {"solution energy, eV": {"against pure Si": {"r²SCAN": 1.44, "PBEsol": 1.59, "RPBE": 1.33, "optB86b-vdW": 1.39}, "Nb-rich": {"r²SCAN": 0.64, "PBEsol": 0.6, "RPBE": 0.54, "optB86b-vdW": 0.59}, "Si-rich": {"r²SCAN": 1.44, "PBEsol": 1.59, "RPBE": 1.33, "optB86b-vdW": 1.39}}, "agreement": "r²SCAN, PBEsol, RPBE and optB86b-vdW put its value against pure Si from 1.33 to 1.59 eV, a spread of 18% of r²SCAN's value.", "in r²SCAN": {"guest's nearest atoms' distances, Å": {"Si": [2.5, 2.5, 2.55, 2.69, 2.69, 3.16, 3.16], "Nb": [2.65, 2.65, 2.79, 2.79, 2.83]}, "guest's Bader charge, e": -0.18, "guest's Bader volume, Å³": 12.4, "guest's moment, μB": 1.62, "relaxation volume, Å³": 0.9, "those distances in the perfect crystal, Å": {"Si": [2.56, 2.56, 2.63, 2.84, 2.84, 3.16, 3.16], "Nb": [2.61, 2.61, 2.74, 2.74, 2.84]}, "guest's distance from the site, Å": 0.04, "largest move of a host atom, Å": 0.13, "strain energy of the fixed cell, eV": 0.0, "atoms around the guest (x y z from it, Å)": "Si -0.03 -1.30 -2.13; Si -1.14 0.62 2.13; Si -2.20 -1.27 0.00; Nb 0.02 1.41 -2.25; Nb 1.23 -0.69 2.25; Si 0.07 2.69 0.03; Si 2.37 -1.29 -0.02; Nb 0.03 -2.79 0.00; Nb -2.40 1.42 0.01; Nb 2.45 1.42 0.00; Si -2.29 -0.02 -2.18; Si -1.16 -1.98 2.18; Si 2.45 -0.01 -2.19; Si 1.22 2.12 2.20"}}, "added, as an interstitial": {"solution energy, eV": {"r²SCAN": 1.14, "PBEsol": 0.96, "RPBE": 1.02, "optB86b-vdW": 0.92}, "agreement": "r²SCAN, PBEsol, RPBE and optB86b-vdW put it from 0.92 to 1.14 eV, a spread of 19% of r²SCAN's value.", "in r²SCAN": {"form": "The guest lies off the sites, 1.79 Å from the nearest.", "guest's nearest atoms' distances, Å": {"Si": [2.1, 2.1, 2.1, 2.1], "Nb": [2.68, 2.68, 2.68, 2.68]}, "guest's Bader charge, e": -1.83, "guest's Bader volume, Å³": 14.3, "guest's moment, μB": 0.0, "relaxation volume, Å³": 12.5, "atoms around the guest (x y z from it, Å)": "Si -1.48 -0.78 -1.27; Si 1.48 0.78 -1.27; Si -1.48 0.78 1.28; Si 1.48 -0.78 1.27; Nb -1.24 2.11 -1.09; Nb 1.24 -2.11 -1.09; Nb -1.24 -2.11 1.09; Nb 1.24 2.11 1.09; Nb 0.00 0.00 -3.27; Nb 0.00 0.00 3.28", "strain energy of the fixed cell, eV": 0.04}}}, "compared": {"Nb-rich": {"lowest of these sites": {"r²SCAN": "Si site", "PBEsol": "Si site", "RPBE": "Si site", "optB86b-vdW": "Si site"}, "each route's highest saddle over the guest on its lowest site, eV": {"as an interstitial": {"r²SCAN": 2.97, "PBEsol": 2.84, "RPBE": 2.83, "optB86b-vdW": 2.75}, "by Nb vacancies": {"r²SCAN": 10.25, "PBEsol": 9.72, "RPBE": 9.28, "optB86b-vdW": 9.37}, "by Si vacancies": {"r²SCAN": 2.2, "PBEsol": 2.37, "RPBE": 2.02, "optB86b-vdW": 2.13}}, "lowest of these routes": {"r²SCAN": "by Si vacancies", "PBEsol": "by Si vacancies", "RPBE": "by Si vacancies", "optB86b-vdW": "by Si vacancies"}}, "Si-rich": {"lowest of these sites": {"r²SCAN": "Nb site", "PBEsol": "Nb site", "RPBE": "Nb site", "optB86b-vdW": "Nb site"}, "each route's highest saddle over the guest on its lowest site, eV": {"as an interstitial": {"r²SCAN": 2.69, "PBEsol": 3.39, "RPBE": 2.92, "optB86b-vdW": 2.88}, "by Nb vacancies": {"r²SCAN": 6.76, "PBEsol": 6.32, "RPBE": 6.21, "optB86b-vdW": 6.31}, "by Si vacancies": {"r²SCAN": 3.52, "PBEsol": 4.9, "RPBE": 3.69, "optB86b-vdW": 3.86}}, "lowest of these routes": {"r²SCAN": "as an interstitial", "PBEsol": "as an interstitial", "RPBE": "as an interstitial", "optB86b-vdW": "as an interstitial"}}}, "notes_on_the_results": {"doubts": ["The route by Nb vacancies has doubts, which its own record lists."]}, "run_times": ["r²SCAN relaxation of the perfect supercell, in our DFT code (162 atoms): 75 s on 16 vCPUs (AMD EPYC).", "r²SCAN single points at the full cutoff, on the fine mesh with a search for lower electronic states, and on the coarse mesh, in our DFT code, 6 runs (162 to 163 atoms): 38 to 61 s each on one H100.", "single points in PBEsol, RPBE, optB86b-vdW, in our DFT code, 4 runs (162 to 163 atoms): 11 to 100 s each on one H100.", "relaxations of a reference crystal or molecule in each functional, in our DFT code, 8 runs (1 to 9 atoms): 6 to 70 s each on 8 vCPUs (AMD EPYC, AMD EPYC 9755).", "a search for single sites' forms with the learned potential PET-OMat-S 1.0, which only proposes structures, 2 runs (162 atoms): 70 to 76 s each on 4 vCPUs (Intel Xeon).", "r²SCAN relaxations of one site, in our DFT code, 2 runs (162 atoms): 591 to 687 s each on 8 vCPUs (AMD EPYC 9755).", "a search for forms and paths with the learned potential PET-OMat-S 1.0, which only proposes structures (163 atoms): 652 s on 8 vCPUs (AMD EPYC).", "a stretch of the search for the lowest path, which is many r²SCAN relaxations and elastic bands, in our DFT code (163 atoms): 415 s on one H100."]}